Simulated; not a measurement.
{"subject": "Diffusion of one V adatom on Mo(100)", "series": ["Adatoms on Mo(100), in which the adatom changes", "V adatoms on metals' bcc (100) faces, in which the substrate's metal changes"], "substrate": "The cell has Mo₉₆ and one adatom, in 12.52 × 12.52 Å at 90°, and is 23.3 Å high. It was cut from the bcc crystal (a = 3.130 Å in PBEsol), and its lowest 32 atoms are held. The clean slab was relaxed in each semilocal method, also from one random shake, which found nothing lower by over 0.02 eV. No other reconstruction was tried, whatever the real face does.", "method": {"PBEsol": "Plane-wave PAW in the DFT code, with a cutoff of 420 eV (the middle of a smooth one), 3 × 3 k-points centred on Γ, Gaussian smearing of 0.15 eV extrapolated to zero, and a dipole correction. Sites and saddles were run without spin, unless a test of each found a lower magnetic state. Each site and saddle is converged to 0.03 eV/Å on DFT's own forces, and each saddle's DFT curvature along its path is negative or nearly zero, unless a doubt says otherwise. Forces had an SCF tolerance of 1e-6 eV an atom, which is looser than the default. Each energy had the default, and the program's search for lower electronic states. In a magnetic slab that search keeps the order of the slab's moments.", "r²SCAN+rVV10": "Converged in the same way at its own lattice constant (+0.4%), with a cutoff of 450 eV. Its points began at PBEsol's, and it had no search of its own for other sites or paths.", "RPBE": "Converged in the same way at its own lattice constant (+1.4%), with a cutoff of 420 eV. Its points began at PBEsol's, and it had no search of its own for other sites or paths.", "search": "The learned potential PET-OMat-S v1.0.0 and then PET-OMAD-S v1.0.0, corrected to this case's 37 PBEsol points, proposed the structures. From 9 unlike places it found 3 sites and traced 3 paths between sites, and 4 exchanges with one surface atom, of which DFT followed the lowest if it came within about 0.6 eV of the hops. Every energy here is DFT's, but which sites a saddle joins, and the stability of each point in other directions, rest on that corrected potential. An exchange that DFT didn't follow can still end far below the adatom's lowest site.", "left_out": "The energies have no zero-point or thermal part, and no spin–orbit coupling. The cell is neutral, and the surface has no defects but those named."}, "known_errors": ["Against 87 measured barriers on flat faces, mostly of metals, r²SCAN+rVV10's median error is 26% (0.08 eV), more often too high than too low, which misses our mark of 20%. Between cases that share an adatom or a substrate and differ by over 0.1 eV, it has the right order in 169 of 186 pairs, with a mean error of 47% of the mean difference. The measurements have errors too, and those of different laboratories sometimes differ severalfold. On the 67 that all three have, the median errors are 25% in r²SCAN+rVV10, 26% in PBEsol and 19% in RPBE.", "Against 26 measured adsorption energies of metal atoms, nearly all on metals, r²SCAN+rVV10's median error is 26% (0.53 eV; always guessing the measured median gives 15%), and it binds too strongly in 21. That misses our mark of 10%.", "A harder search from other starts, begun on another potential, was made for 24 random cases of this sort. It changed none of 31 barriers by over 0.03 eV, and 2 more had a value in only one of the searches. Rearranged structures are only met by chance, and it met one over 0.1 eV below the usual search's lowest in 1 of those cases. In one its lowest site was 1.6 eV (20%) higher.", "In 15 random cases on flat metals, two more layers with a finer k-mesh and more vacuum changed barriers by a mean of 0.01 eV (2% of their mean size) and at most 0.03 eV, and adsorption energies by a mean of 0.04 eV (1% or less of their mean size) and at most 0.14 eV. In 1 case the larger cell gave no barrier. In one more the two cells' lowest sites were unlike structures, 2.8 eV apart.", "In 11 random cases on flat metals, a wider cell changed barriers by a mean of 0.01 eV (3% of their mean size) and at most 0.07 eV, and adsorption energies by a mean of 0.04 eV (1% of their mean size) and at most 0.11 eV. In one more the two cells' lowest sites were unlike structures, 1.1 eV apart."], "meanings": "An adsorption energy is from the clean slab and the free atom, and is negative where the atom binds. A barrier for hopping is the highest saddle on the lowest route that was found from the adatom's lowest site to a copy of it, less that site's energy. A structure counts as rearranged, and not as a site, if an atom of the slab has left its place, or if the adatom lies over 2 Å below where it would touch the slab from above (by covalent radii).", "doubts": ["Some of these results are doubtful; see the notes after them."], "energies_eV": {"barrier for hopping, in the easiest direction": {"PBEsol": 0.899, "r²SCAN+rVV10": 0.86, "RPBE": 0.936}, "adsorption energy": {"PBEsol": -6.103, "r²SCAN+rVV10": -4.818, "RPBE": -4.9}}, "agreement_between_methods": ["The barrier for hopping spans 0.076 eV among these 3 methods, or 8% of their mean size.", "The adsorption energy spans 1.285 eV among these 3 methods, or 24% of their mean size.", "They agree on the sign of each energy that more than one of them gives."], "rates_per_second": {"about": "At 25, 100, 250 and 400 °C, for crossing one copy of that saddle from the site that its barrier counts from, by transition-state theory with no tunnelling or recrossing. Every method takes PBEsol's prefactors, which treat the adatom alone, on a held slab, as a quantum harmonic oscillator. The prefactors haven't been checked against measurements, and an error of 0.1 eV in a barrier changes a rate 49-fold at 25 °C and 5.6-fold at 400 °C.", "hopping, in the easiest direction": {"prefactor": "5.0e12, 4.9e12, 4.8e12, 4.8e12 (from vibrations of 4.5, 4.5 and 8.2 THz at the site, and 5.6 and 6.3 THz across the saddle)", "PBEsol": "3.2e-3, 3.5e0, 1.1e4, 9.0e5", "r²SCAN+rVV10": "1.4e-2, 1.2e1, 2.5e4, 1.8e6", "RPBE": "7.5e-4, 1.1e0, 4.7e3, 4.7e5", "fastest_over_slowest": "19, 11, 5.4, 3.7"}}, "routes_in_PBEsol": {"barrier for hopping, in the easiest direction": "Routes of this height span the whole plane. On the corrected potential one of them has 2 moves, of 3.1 and 3.1 Å, and advances by (3.1, -3.1) Å."}, "sites_and_saddles_in_PBEsol": {"lowest site": {"place": "0.2 Å from a fourfold hollow", "nearest_neighbours_A": "1 Mo at 2.46, 3 Mo at 2.47, 1 Mo at 2.82", "height_over_the_clean_slab's_outermost_atom_A": 1.32, "most_displaced_atom_of_the_slab": "Mo, by 0.31 Å", "adatom's_Bader_charge_e": 0.22, "adatom's_Hirshfeld_moment_muB": 0.0, "change_in_the_work_function_eV": -0.22, "atoms_around_the_adatom_A": "V 0.00 0.00 0.00; Mo 1.48 1.48 -1.29; Mo 1.48 -1.49 -1.29; Mo -1.49 1.48 -1.29; Mo -1.49 -1.50 -1.29; Mo -0.01 -0.01 -2.82; Mo 3.14 0.00 -2.73; Mo -0.01 3.14 -2.73; Mo -0.01 -3.15 -2.72; Mo -3.15 -0.01 -2.72"}, "saddle of the hop": {"energy_over_the_lowest_site_eV": 0.899, "place": "0.4 Å from a bridge", "nearest_neighbours_A": "1 Mo at 2.17, 1 Mo at 2.19", "height_over_the_clean_slab's_outermost_atom_A": 1.0, "most_displaced_atom_of_the_slab": "Mo, by 0.58 Å", "adatom's_Bader_charge_e": 0.36, "adatom's_Hirshfeld_moment_muB": 0.0, "change_in_the_work_function_eV": -0.04, "adatom's_rough_share_of_the_motion_along_the_path": 0.85, "atoms_around_the_adatom_A": "V 0.00 0.00 0.00; Mo 1.96 -0.34 -0.87; Mo -1.97 -0.38 -0.88; Mo 0.00 1.20 -2.43; Mo 0.00 -1.89 -2.33; Mo 1.53 2.57 -0.99; Mo -1.50 2.59 -1.00; Mo -1.53 -3.33 -1.00; Mo 1.50 -3.39 -1.01"}, "other site 1": {"energy_over_the_lowest_site_eV": 0.883, "place": "a bridge", "nearest_neighbours_A": "2 Mo at 2.17", "height_over_the_clean_slab's_outermost_atom_A": 0.97, "most_displaced_atom_of_the_slab": "Mo, by 0.61 Å", "adatom's_Bader_charge_e": 0.36, "adatom's_Hirshfeld_moment_muB": 0.0, "change_in_the_work_function_eV": -0.02, "atoms_around_the_adatom_A": "V 0.00 0.00 0.00; Mo 2.00 0.00 -0.84; Mo -2.00 -0.03 -0.84; Mo 0.00 1.53 -2.35; Mo 0.00 -1.56 -2.34; Mo 1.51 2.93 -0.95; Mo -1.49 2.97 -0.96; Mo -1.52 -2.96 -0.95; Mo 1.49 -3.00 -0.97"}}, "clean_surface": {"work_function_eV": {"PBEsol": 4.1, "r²SCAN+rVV10": 4.1, "RPBE": 3.81}, "top_layer's_d_band_centre_from_the_Fermi_level_eV": {"PBEsol": {"Mo": -0.02}}, "largest_Hirshfeld_moment_of_an_atom_muB": {"PBEsol": 0.0, "r²SCAN+rVV10": 0.69, "RPBE": 0.0}}, "free_atom": {"moment_muB": {"PBEsol": 5.0, "r²SCAN+rVV10": 5.0, "RPBE": 5.0}, "has_fractional_occupations_in": ["PBEsol"], "note": "Each is that method's lowest state, while the real atom has 3 unpaired electrons (by ASE's table)."}, "notes_on_the_results": {"doubts": ["The clean slab is magnetic in r²SCAN+rVV10 (up to 0.69 μB on an atom), but not in PBEsol and RPBE. That magnetism may be an error of the functional, which its values then carry."]}, "run_times": ["r²SCAN+rVV10 relaxation of a bulk metal in the DFT code (1 atoms): 9 s on 8 vCPUs (AMD EPYC).", "r²SCAN+rVV10 relaxation of a clean slab (96 atoms): 3,451 s on 16 vCPUs (AMD EPYC).", "PBEsol relaxation of a bulk metal in the DFT code (1 atoms): 7 s on 8 vCPUs (AMD EPYC).", "PBEsol relaxation of a clean slab, 2 runs (96 atoms): 278 to 531 s each on 16 vCPUs (AMD EPYC).", "search for sites and paths on the learned potential PET-OMat-S v1.0.0 (97 atoms): 455 s on 8 vCPUs (AMD EPYC).", "PBEsol single points that steer the search in the DFT code, 8 runs (97 atoms): 13 to 27 s each on one H100.", "search for sites and paths on the learned potential PET-OMAD-S v1.0.0, corrected to the DFT points so far, 3 runs (97 atoms): 229 to 412 s each on 8 vCPUs (AMD EPYC, Intel Xeon).", "PBEsol points that settle a minimum, and its search for lower states, in the DFT code, 2 runs (97 atoms): 49 to 87 s each on one H100.", "PBEsol points that settle a saddle, and its search for lower states, in the DFT code, 2 runs (97 atoms): 67 to 82 s each on one H100.", "PBEsol single point of a clean slab, with the search for lower states, in the DFT code (96 atoms): 424 s on 16 vCPUs (AMD EPYC).", "PBEsol states of a free atom in the DFT code (1 atoms): 22 s on 8 vCPUs (AMD EPYC).", "PBEsol single points for the adatom's vibrations in the DFT code, 3 runs (97 atoms): 30 to 34 s each on one H100.", "r²SCAN+rVV10 single point of a clean slab, with the search for lower states, in the DFT code (96 atoms): 1,305 s on 16 vCPUs (AMD EPYC).", "r²SCAN+rVV10 states of a free atom in the DFT code (1 atoms): 68 s on 8 vCPUs (AMD EPYC).", "r²SCAN+rVV10 points that settle a minimum, and its search for lower states, in the DFT code (97 atoms): 112 s on one H100.", "r²SCAN+rVV10 points that settle a saddle, and its search for lower states, in the DFT code, 2 runs (97 atoms): 145 to 172 s each on one H100.", "RPBE relaxation of a bulk metal in the DFT code (1 atoms): 7 s on 8 vCPUs (AMD EPYC).", "RPBE relaxation of a clean slab, 2 runs (96 atoms): 254 to 824 s each on 16 vCPUs (AMD EPYC).", "RPBE single point of a clean slab, with the search for lower states, in the DFT code (96 atoms): 613 s on 16 vCPUs (AMD EPYC).", "RPBE states of a free atom in the DFT code (1 atoms): 31 s on 8 vCPUs (AMD EPYC).", "RPBE points that settle a minimum, and its search for lower states, in the DFT code (97 atoms): 70 s on one H100.", "RPBE points that settle a saddle, and its search for lower states, in the DFT code, 2 runs (97 atoms): 67 to 116 s each on one H100."]}